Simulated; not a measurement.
{"formula": "CsKPbF6", "space_group": "P312", "property": "spin–orbit splittings at the band edges", "method": {"name": "r²SCAN with spin–orbit coupling", "program": "dft", "known_error": "In our tests on 11 semiconductors with no atom heavier than tellurium, r²SCAN's split-off energies were typically 5% under the measured ones (in Carrier and Wei, arXiv:cond-mat/0403409), while its gaps are usually too narrow, and its spin splittings have had only one test against measurement (Sakano et al., arXiv:1205.3005)."}, "notes": ["The bands, and so the gap, were made self-consistent with spin–orbit coupling, with no atom moved.", "Coordinates of k are in the reciprocal axes of the conventional cell.", "The remaining notes are on the crystal's structure and ground state.", "The gap of a halide in r²SCAN is typically 25 to 35% too narrow, by our tests."], "structure": {"cell": {"a": 6.496, "c": 5.844}, "sites": [["Cs", "1a", 0, 0, 0], ["K", "1d", "1/3", "2/3", 0.5], ["Pb", "1f", "2/3", "1/3", 0.5], ["F", "6l", 0.4058, 0.0627, 0.6984]], "relaxed_in": "r²SCAN", "starting_structure": "a calculated one from the Alexandria database"}, "values": {"r²SCAN_gap_without_the_coupling_eV": 4.63, "r²SCAN_gap_with_the_coupling_eV": 4.61, "valence_top_at": "near k = (0, 0, 0.08)", "conduction_bottom_at": "Γ", "valence_spin_splitting_meV": 38, "valence_spin_splitting_coefficient_α_eV_Å": 0.35, "conduction_spin_splitting_meV": 0, "conduction_spin_splitting_coefficient_α_eV_Å": "under 0.05"}, "ground_state": {"method": "r²SCAN", "program": "dft", "energy_above_hull_meV_per_atom": 34, "magnetic_order": "none"}, "notes_on_the_results": {"notes": ["Without the coupling, neither edge is a threefold level that lies clear of the other bands, so no split-off energy is given.", "Spins at the valence edge: the band's two branches lie 38 meV apart. The edge lies 0.090 Å⁻¹ from Γ, where time reversal makes them meet, and 18 meV higher than the band there. Near Γ they part by 2αk, with a linear coefficient α of 0.35 eV Å along [0 0 1] and next to nothing across it. The spins keep mostly to one axis, along [0 0 1]. Their component along it makes up 100% of their squared length, with each direction of k weighted by its splitting squared. Rashba's pattern makes up 0% of the spins' squared length, with the same weights.", "Spins at the conduction edge: the band's two branches lie within 1 meV of each other. Near Γ they have no splitting that is linear in k, or one with a coefficient under 0.05 eV Å."]}, "run_times": {"this_property": ["r²SCAN+SOC single point with band energies (9 atoms, 4×4×4 k-mesh, with a search for the band edges over many further k-points): 37 s on 16 vCPUs (Intel Xeon)."]}}